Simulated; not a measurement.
{"formula": "Rh6Al5Si", "space_group": "Immm", "property": "relaxed structure and formation energy", "method": {"name": "r²SCAN", "program": "dft", "known_error": "On alloys and other crystals with few anions or none in our tests, it missed measured formation enthalpies by 0.05 eV per atom and volumes by 1.5% on average. Its competing phases and elements may have used any of our builds. Put on one zero, their energies agreed within 0.13 meV per atom in nine of ten, but about one magnetic run in fifty ended in another state."}, "notes": ["A learned potential took the relaxation's first steps, and DFT finished it. No distortion of lower symmetry was looked for, except any that an order of spins or orbitals brings, so the crystal may be unstable against one.", "The hull is built from a list of measured and predicted phases of these elements, in the same method. Most of those were relaxed by a learned potential and then loosely by DFT, which in a few left the potential's cell as it was.", "In our tests the cohesive energies of 22 transition metals missed by 0.4 eV per atom on average, and a compound carries its elements' errors in proportion.", "The states at the Fermi level are averaged over about 0.1 eV.", "A label such as Rh1 counts that element's sites, in the structure's order.", "The formation energy is relative to fcc Rh, fcc Al and diamond Si.", "Our list of phases has no other structure of this formula, so none was compared."], "structure": {"cell": {"a": 4.127, "b": 6.17, "c": 12.373}, "sites": [["Rh", "4g", 0, 0.2603, 0], ["Rh", "8l", 0, 0.2448, 0.3362], ["Al", "2b", 0, 0.5, 0.5], ["Al", "4i", 0, 0, 0.1648], ["Al", "4j", 0.5, 0, 0.3292], ["Si", "2c", 0.5, 0.5, 0]], "relaxed_in": "r²SCAN", "before_relaxation": {"source": "a calculated one from the Alexandria database", "space_group": "Immm", "cell": {"a": 4.265, "b": 5.931, "c": 12.758}, "sites": [["Rh", "4g", 0, 0.2572, 0], ["Rh", "8l", 0, 0.246, 0.337], ["Al", "2b", 0, 0.5, 0.5], ["Al", "4i", 0, 0, 0.1662], ["Al", "4j", 0.5, 0, 0.3293], ["Si", "2c", 0.5, 0.5, 0]]}}, "values": {"formation_energy_eV_per_atom": -1.068, "energy_above_hull_meV_per_atom": 45, "cohesive_energy_eV_per_atom": 5.67, "band_gap_eV": 0.0, "states_at_fermi_level_per_eV_per_atom": 0.33, "unenhanced_sommerfeld_coefficient_mJ_per_K2_per_mol_of_atoms": 0.78, "density_g_per_cm3": 8.23, "volume_Å3_per_atom": 13.13, "magnetic_order": "none", "dimensions_of_bonding": 3, "is_polar": false, "nearest_neighbours_Å": {"Rh–Si": 2.53, "Rh–Al": 2.56}, "neighbours": {"Rh1": "2 Si at 2.54 Å, 6 Al (2 at 2.58, 2 at 2.60 and 2 at 2.62 Å) and 5 Rh (4 at 2.89 and 1 at 2.96 Å)", "Rh2": "1 Si at 2.53 Å, 7 Al at 2.56 to 2.60 Å and 5 Rh (2 at 2.89, 2 at 2.97 and 1 at 3.02 Å)", "Al1": "8 Rh (4 at 2.57 and 4 at 2.62 Å) and 4 Al at 2.90 Å", "Al2": "8 Rh at 2.60 Å and 4 Al at 2.90 Å", "Al3": "8 Rh (4 at 2.56 and 4 at 2.58 Å), 2 Al at 2.90 Å and 2 Si at 2.95 Å", "Si": "8 Rh (4 at 2.53 and 4 at 2.54 Å) and 4 Al at 2.95 Å"}, "lowest_mixture_of_other_formulas": [{"formula": "RhAl", "space_group": "Pm-3m", "share_of_atoms": 0.833, "formation_energy_eV_per_atom": -1.167, "structure_is_from": "the Materials Project"}, {"formula": "RhSi", "space_group": "Pnma", "share_of_atoms": 0.167, "formation_energy_eV_per_atom": -0.846, "structure_is_from": "the Materials Project"}], "energy_above_that_mixture_meV_per_atom": 45}, "notes_on_the_results": {"notes": ["No lower state came from starting with parallel or opposed spins."]}, "run_times": {"relaxation_and_ground_state": ["The learned potential PET-MAD, first guess at the structure, which DFT may not use (12 atoms): 10 s on 4 vCPUs (AMD EPYC).", "r²SCAN single point, 9 runs (12 atoms): from 10 s (192 k-points, light settings) to 23 s (192 k-points, spin-polarised, light settings) on 4 vCPUs (AMD EPYC), summing to 2.6 min.", "r²SCAN single point, 2 runs (24 atoms, 96 k-points, spin-polarised, light settings): 11 to 12 s each on 16 vCPUs (AMD EPYC).", "r²SCAN relaxation, 2 runs (12 atoms): 16 s (243 k-points, 7 steps) and 20 s (540 k-points, 10 steps) on 16 vCPUs (AMD EPYC).", "r²SCAN single point with band energies (12 atoms, 320 k-points, bands at 210 k-points): 11 s on 16 vCPUs (AMD EPYC).", "Together these used 30 vCPU-minutes."]}}